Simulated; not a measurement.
{"formula": "TiMn4Sn", "space_group": "F-43m", "property": "Bader charges", "method": {"name": "r²SCAN, with Bader's analysis of the density", "program": "our DFT code", "known_error": "In our tests on over 100 crystals, our DFT code's and VASP's mean charges of an element differed by 0.01 e in the median, and by about 0.3 e at most, in perchlorates, where our DFT code's match a calculation with all the electrons."}, "notes": ["A Bader charge is not an oxidation state: in a salt it's usually smaller, and in an alloy it also counts how the atoms share the space.", "Our own script averages the atoms' charges, and gives any maximum of the density on a bond between two like atoms of a non-metal or metalloid to those atoms.", "Electrons between the atoms, as in an electride, count as an atom's unless the density has a maximum there.", "The values leave out spin–orbit coupling.", "The remaining notes are on the crystal's structure and ground state.", "r²SCAN can give a metal moments that are too large, or that the real one lacks, and can choose the wrong order."], "caution": "The crystal's structure or ground state is in some doubt; see the notes after the results.", "values": {"mean_charges_e": {"Ti": 1.25, "Mn": -0.22, "Sn": -0.37}, "mean_basin_volumes_Å3": {"Ti": 11.4, "Mn": 13.8, "Sn": 21.0}}, "structure": {"cell": {"a": 7.05}, "sites": [["Ti", "4a", 0, 0, 0], ["Mn", "16e", 0.6243, 0.6243, 0.6243], ["Sn", "4c", 0.25, 0.25, 0.25]], "relaxed_in": "r²SCAN", "starting_structure": "a calculated one from the Alexandria database"}, "ground_state": {"method": "r²SCAN", "program": "our DFT code", "energy_above_hull_meV_per_atom": 125, "magnetic_order": "antiferromagnetic"}, "notes_on_the_results": {"notes": ["The remaining notes are on the crystal's structure and ground state.", "In its magnetic order, a distortion strains the crystal by up to 0.5% and shifts atoms by up to 0.03 Å, which is averaged out in the structure that is given."]}, "run_times": {"this_property": ["Our DFT code, r²SCAN single point with Bader charges (12 atoms, 490 k-points, spin-polarised): 28 s on 16 vCPUs (AMD EPYC)."]}}